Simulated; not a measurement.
{"formula": "Na2BiInTe4", "space_group": "P2/m", "property": "orbital make-up of the electronic states", "method": {"name": "r²SCAN+rVV10, with Löwdin's projections of the states", "program": "our DFT code", "known_error": "In our tests on 61 crystals, our DFT code and VASP agreed within 0.05 eV on a centre and 1 point on a share nine times in ten, but another choice of orbitals often changes a share by 10 to 60% of itself, and typically moves a centre by 0.1 eV, or by 0.3 for an early metal's d and 0.7 for a metal's p."}, "notes": ["Our DFT code projects the states on free atoms' orbitals, made orthogonal by Löwdin's method, and our own script averages over energy, so counts and shares are approximate.", "A shell's centre is the mean energy of the middle 80% of its filled states, over all its element's atoms, and its marks are the means around their 10% and 90% points. Its count includes its share of the bonds, so a formally empty shell has one too.", "Energies are from the valence-band top, and states are counted down to −17 eV. A shell may have gaps between its marks, so its centre is a mean and needn't be a level. Weight in a distant band can pull a mark far out, and the centre too.", "The shares of the highest filled and the lowest empty state are means over any states that are degenerate with them. Those within 0.3 eV can differ, since a flatter band nearby can outweigh that state.", "The rest of the states lies in shells that aren't named, such as most elements' outer s, or in no orbital, as between the atoms. Most metals' empty p shells aren't projected on, so their neighbours' counts and shares take in part of that weight.", "These states are calculated without spin–orbit coupling, which would split Bi 6p, In 5p and Te 5p.", "The remaining notes are on the crystal's structure and ground state.", "Without spin–orbit coupling, the gap in r²SCAN+rVV10 of a compound of Pb, Bi or Po can be far wider than the real one, as it is in PbTe and Bi₂Te₃."], "values": {"filled_shells": {"Bi 6s": {"electrons_per_atom": 2.0, "centre_eV": -10.28, "lower_mark_eV": -12.4, "upper_mark_eV": -3.6}, "Bi 6p": {"electrons_per_atom": 2.5, "centre_eV": null, "lower_mark_eV": null, "upper_mark_eV": -1.6}, "In 5s": {"electrons_per_atom": 1.1, "centre_eV": -5.45, "lower_mark_eV": -10.2, "upper_mark_eV": -4.1}, "In 5p": {"electrons_per_atom": 1.7, "centre_eV": null, "lower_mark_eV": null, "upper_mark_eV": -1.4}, "Te 5s": {"electrons_per_atom": 1.8, "centre_eV": -10.29, "lower_mark_eV": -11.5, "upper_mark_eV": -7.7}, "Te 5p": {"electrons_per_atom": 4.6, "centre_eV": -1.71, "lower_mark_eV": -4.0, "upper_mark_eV": -0.4}}, "shares_within_0.3_eV_of_the_valence_band_top_percent": {"Te 5p": 91, "Bi 6s": 6, "the rest": 2}, "shares_within_0.3_eV_of_the_conduction_band_bottom_percent": {"In 5s": 40, "Te 5p": 35, "Te 5s": 2, "In 5p": 1, "the rest": 22}, "shares_of_the_highest_filled_state_percent": {"Te 5p": 88, "Bi 6s": 10, "the rest": 1}, "shares_of_the_lowest_empty_state_percent": {"In 5s": 41, "Te 5p": 31, "Te 5s": 2, "the rest": 26}}, "structure": {"cell": {"a": 7.561, "b": 4.365, "c": 7.93, "beta": 108.44}, "sites": [["Na", "1a", 0, 0, 0], ["Na", "1e", 0.5, 0.5, 0], ["Bi", "1f", 0, 0.5, 0.5], ["In", "1g", 0.5, 0, 0.5], ["Te", "2m", 0.2557, 0, 0.7363], ["Te", "2n", 0.2689, 0.5, 0.2722]], "relaxed_in": "r²SCAN+rVV10", "starting_structure": "a calculated one from the Alexandria database"}, "ground_state": {"method": "r²SCAN+rVV10", "program": "our DFT code", "energy_above_hull_meV_per_atom": 22, "magnetic_order": "none"}, "notes_on_the_results": {"notes": ["Part of Bi 6p lies far down, among the s bands, which pull its lower mark down to −8.7 eV, and can pull its centre too, which comes out at −3.39 eV, so neither is given as a value.", "Part of In 5p lies far down, among the s bands, which pull its lower mark down to −10.9 eV, and can pull its centre too, which comes out at −4.52 eV, so neither is given as a value."]}, "run_times": {"this_property": ["Our DFT code, r²SCAN+rVV10 single point with density of states (8 atoms, 112 k-points, 832-point k-mesh for the density of states): 40 s on 16 vCPUs (Intel Xeon)."]}}